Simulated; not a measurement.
{"formula": "GeSi", "space_group": "F-43m", "property": "point defect", "of": {"defect": "Au on Ge's site"}, "method": {"name": "r²SCAN supercell at one k-point, searched from several starting structures in PBEsol, corrected for its size, and set against HSE06's band edges, with the energies of the states that are stable or nearly so from a larger supercell of 128 atoms", "program": "VASP 6.6.1, with our DFT code for the band edges and the permittivity, and pydefect 0.10.1 for the correction", "known_error": "Twenty-nine levels of Ti to Cu, nearly all in tetrahedral semiconductors, were 0.2 eV from measured ones on average, but both in gaps of over 3.5 eV were 0.8 too high; formation energies were 0.5 eV off for Schottky and Frenkel pairs, nearly all in halides, and a like calculation of neutral oxygen vacancies was 0.8 eV off; those tests had no larger supercell and no 4d or 5d guest."}, "notes": ["Spin–orbit coupling is left out, though it is strong in the 5d shell of Au, so any level or spin that involves that shell is less sure."], "caution": "Some of these results are doubtful; see the notes after them.", "structure": {"cell": {"a": 5.545}, "sites": [["Ge", "4a", 0, 0, 0], ["Si", "4c", 0.25, 0.25, 0.25]], "relaxed_in": "r²SCAN", "starting_structure": "a calculated one from the Materials Project"}, "values": {"host_band_gap_eV": 1.1, "stable_charges": [0, -1, -2], "further_charges_may_be_stable": true, "transition_levels": [{"charges": "0/-1", "above_valence_band_eV": 0.51, "below_conduction_band_eV": 0.58}, {"charges": "-1/-2", "above_valence_band_eV": 1.03, "below_conduction_band_eV": 0.07}], "formation_energy_with_fermi_level_at_valence_band_top_eV": {"0": 1.39, "-1": 1.91, "-2": 2.94, "-3": 4.47}, "formation_energy_with_fermi_level_in_mid_gap_eV": 1.36, "growth_for_these_energies": {"favours_the_defect": "most", "chemical_potentials_from_elements_at_0_K_eV": {"Au": -0.02, "Ge": 0.0}, "in_equilibrium_with": ["the phases into which the crystal would decompose, in its place", "elemental Ge", "elemental Si", "solid Au₄Si from OQMD"]}, "unpaired_electrons": {"0": 1, "-1": 0, "-2": 1}, "capture_of_a_carrier": {"charge_before": 0, "captures": "electron", "zero_phonon_line_eV": 0.58, "relaxation_energy_eV": 0.19, "mean_phonon_energy_meV": 33, "huang_rhys_factor": 5.8, "classical_barrier_to_nonradiative_capture_eV": 0.2, "emission_peak_if_radiative_eV": 0.39, "emission_width_at_300_K_eV": 0.25}}, "ground_state": {"method": "r²SCAN", "program": "our DFT code", "energy_above_hull_meV_per_atom": 13, "magnetic_order": "none"}, "notes_on_the_results": {"notes": ["Charges from +1 to −3 were calculated, in a supercell of 54 atoms whose images lie 11.8 Å apart. There, at one mean-value k-point, away from Γ, VASP relaxed 16 defect structures with PBEsol, and then, with r²SCAN, the best at each charge that the defect held. A relaxation stops, often at its first step in the second functional, once it is predicted to gain under 4 meV more in the first or 8 meV in the second, and that gain is counted. One that runs out of steps may have up to 50 meV left. The size correction (after Kumagai and Oba) uses a static permittivity of 13.0.", "Aligned by the mean electrostatic potential, HSE06's valence-band top lies 0.20 eV below r²SCAN's, and its conduction-band bottom 0.13 eV above r²SCAN's, whose gap is 0.78 eV with the supercell's settings. Unless it is said below, a deep level stays put while those edges move, so its depth changes by that edge's shift.", "With r²SCAN, VASP also relaxed the states that are stable or nearly so in a larger supercell, of 128 atoms whose images lie 15.7 Å apart, and corrected them likewise. That changed their energies by +0.15 eV at +1, +0.21 eV at 0, +0.21 eV at 0 with the hole trapped, +0.24 eV at −1 and +0.08 eV at −2. The results include those changes, while the structures, the relaxation that follows a capture and any other state's energy are the first cell's. Counting from the valence-band top, the first cell alone gave (+1/0) at 0.20 eV; (0/−1) at 0.48 eV. Not all of that is settled. A still larger cell might move (−1/−2) and the formation energy by up to as much again, either way.", "At a charge of −1, it has 4 Si at 2.33 to 2.37 Å, where Ge had 4 Si at 2.40 Å. At a charge of −2, with one unpaired electron and 51% of the atoms' spin on one Au and two Si, it has 4 Si at 2.32 to 2.34 Å, where Ge had 4 Si at 2.40 Å. At a charge of 0, with one unpaired electron, it has 4 Si at 2.36 to 2.43 Å, where Ge had 4 Si at 2.40 Å. At a charge of +1, it has 4 Si at 2.37 to 2.47 Å, where Ge had 4 Si at 2.40 Å.", "These energies put the crystal 13 meV per atom above its competing phases of other formulas, which is within the functional's error, so it is taken as level with them, which narrows the chemical potentials' range or fixes them.", "At a charge of 0 the defect can capture an electron from the conduction-band bottom, which frees 0.58 eV. The atoms then move, by 2.4 amu^½ Å in mass-weighted distance, and give 0.19 eV to phonons, so the emission peaks at 0.39 eV. By the forces that set off that motion, the phonons' mean energy is 33 meV, and so the Huang–Rhys factor is 5.8. That makes the band 0.19 eV wide at half its height in the cold, and 0.25 eV at 300 K. The two states' parabolas cross 0.20 eV up, which is the classical barrier to capture without light. Any error in HSE06's gap passes into these energies. Stiff modes rule the phonons' mean energy, so the Huang–Rhys factor is a lower bound. This isn't the light of a transition within Au's own d or f shells, which wasn't calculated. In our tests in GaN, this method's emission peaks were 0.15 to 0.9 eV too low.", "Where Au has a partly filled d or f shell, its levels are less sure, since r²SCAN misplaces such a shell. That near the conduction-band bottom, and at so high a charge, (−1/−2) may not lie in the gap at all, given the error of the correction for the cell's size.", "The energy at a charge of +1 turns on whether one of its orbitals shifts with a band edge from r²SCAN to HSE06, so neither that nor its levels are settled. Whether a charge more positive than 0 is stable isn't known, since that turns on an energy that this method can't give.", "These numbers aren't settled, and are only for information. With the Fermi level at the valence-band top, the formation energy came out at 1.14 eV at a charge of +1. Counted from the valence-band top, the runs put the level (+1/0) at 0.25 eV.", "At a charge of −3, where it isn't stable, the last carriers may be the band's own, which only so small a cell holds near the defect. The level (−1/−2) lies inside r²SCAN's own conduction band, and would leave the gap if it moved with that edge to HSE06's. Only the nearest neighbours are listed, so longer bonds may be left out.", "Another form of this crystal is 5 meV per atom lower, so this one may be unstable to a distortion that this supercell can't hold.", "The functionals r²SCAN and HSE06 agree that this defect can turn negative (an acceptor level), but not on whether it can also turn positive (a donor level): in r²SCAN it is stable at a charge of 0, −1 and −2; in HSE06 at +1, 0, −1 and −2. A level counts here however deep it is, and needn't dope the crystal. In r²SCAN a state at a disputed charge isn't counted, so that difference may not be real. Further charges may be stable in r²SCAN. Of the levels that can be compared, (−1/−2) differs most: r²SCAN and HSE06 put it 94% and 98% of the way up their gaps, and differ by 4% of the gap. These results aren't independent: the hybrid starts from r²SCAN's structures and spins and tries no other charge, and r²SCAN takes HSE06's band edges. The defect wasn't calculated in DD-RSH-CAM.", "Across a series of dopants on Ge's site in this crystal, r²SCAN, HSE06 and DD-RSH-CAM mostly agree on the trend of the levels that all three give as values. Among 18 dopants, 131 pairs of those levels have the same charges and lie at least 5% of the gap apart in some functional, and all three put 125 of these pairs in the same order. That leaves out any level that one of them doesn't settle, on which they may agree less. On whether a dopant can turn positive, negative, both or neither anywhere in the gap, they agree for 22 of the 24 whose stable charges all three give.", "The remaining notes are on the crystal's structure and ground state.", "At its size, the gap in r²SCAN is typically 20 to 40% too narrow, by our tests, and can be under half the real one."]}, "run_times": {"this_property": ["Our DFT code, r²SCAN single point (2 atoms, 6×6×6 k-mesh): 2 s on 4 vCPUs (AMD EPYC 9R05).", "Our DFT code, HSE06 single point with band energies (2 atoms, 7×7×7 k-mesh, bands at 3 k-points): 6 s on 16 vCPUs (AMD EPYC).", "Our DFT code, r²SCAN single point with band energies (2 atoms, 432 k-points, bands at 4 k-points): 3 s on 4 vCPUs (Intel Xeon 6975P-C).", "Our DFT code, r²SCAN DFPT Γ-point phonons, permittivity and Born charges with their ground state (2 atoms, 7×7×7 k-mesh, 10×10×10 k-mesh for the density and further k-points of its own for the field's response): 12 s on 4 vCPUs (Intel Xeon 6975P-C).", "pydefect, finite-size charge corrections, 28 runs: 2 to 3 s each on 4 vCPUs (AMD EPYC), summing to 68 s.", "Its runs, timed or not, include those on the perfect crystal, and any on an element, but not those behind its hull of competing phases."]}}